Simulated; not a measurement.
{"material": "amorphous Si₇₄Mg₂₀P₆ oxide", "nominal_atomic_percent": {"Mg": 7.07, "O": 64.66, "P": 2.12, "Si": 26.15}, "how_its_cells_were_made": "The learned potential PET-MAD-S 1.6 cooled 6 melts of about 99 atoms (starting temperature 3800 to 4500 K) at 83 to 98 K/ps, with its pressure corrected to DFT's, to 45% of their starting temperature, and then to 300 K in a few ps. VASP, in r²SCAN+rVV10 without spin, then relaxed each glass's atoms and volume at 0 K. Springs kept the hot anions from pairing. So fast a quench leaves more disorder than a real glass has, and the composition may really crystallise or unmix.", "cell": "Number 3 of 6. One cell's values scatter about the glass's.", "atoms_in_the_cell": {"Mg": 7, "O": 64, "P": 2, "Si": 26}, "structure": {"method": "A learned potential's quench, last relaxed in r²SCAN+rVV10 by our DFT code.", "cubic_cell_side_angstrom": 11.062, "positions_angstrom": {"Mg": [[0.66, 10.69, 9.15], [9.47, 2.23, 4.52], [4.78, 3.59, 7.05], [7.0, 3.09, 4.28], [0.97, 8.69, 5.83], [5.89, 2.29, 9.2], [10.38, 0.9, 0.4]], "O": [[8.69, 3.98, 3.71], [8.66, 7.98, 0.25], [0.02, 10.11, 10.97], [5.24, 3.6, 5.17], [0.52, 10.4, 2.44], [8.07, 2.91, 5.92], [8.36, 10.18, 7.84], [0.87, 4.58, 7.56], [9.19, 3.34, 8.23], [3.82, 5.19, 7.41], [8.4, 5.42, 6.97], [8.03, 6.12, 2.31], [2.21, 9.1, 0.88], [10.73, 1.33, 5.7], [6.72, 6.93, 9.77], [6.22, 10.24, 3.46], [7.73, 1.35, 9.1], [3.14, 4.39, 1.04], [6.53, 9.35, 0.72], [0.99, 1.84, 0.88], [4.91, 3.09, 10.55], [1.01, 3.76, 2.54], [2.16, 1.25, 6.79], [1.54, 1.59, 3.39], [7.8, 1.28, 3.67], [8.49, 10.5, 10.62], [6.29, 9.68, 6.51], [8.36, 7.99, 6.38], [2.59, 0.22, 9.03], [0.03, 4.35, 10.18], [4.37, 9.07, 4.84], [4.33, 6.22, 5.08], [1.74, 6.21, 2.38], [2.11, 6.97, 6.51], [3.85, 10.48, 7.02], [4.37, 1.72, 7.89], [0.56, 10.19, 7.19], [4.66, 8.28, 10.33], [8.64, 5.37, 10.45], [1.52, 10.58, 4.95], [9.94, 4.6, 1.46], [9.1, 7.3, 8.8], [4.44, 7.87, 7.15], [0.95, 8.07, 4.09], [5.75, 6.59, 1.11], [11.03, 7.95, 1.64], [1.29, 6.39, 9.03], [6.29, 7.62, 3.54], [6.55, 3.65, 7.93], [8.39, 10.16, 4.99], [8.54, 10.08, 2.21], [4.32, 10.61, 0.39], [3.1, 10.8, 2.75], [4.35, 5.68, 10.18], [6.13, 10.42, 9.43], [4.37, 8.69, 2.25], [5.81, 5.04, 3.21], [10.7, 6.94, 6.83], [10.37, 6.11, 3.49], [10.39, 1.08, 9.35], [9.15, 2.76, 10.79], [3.24, 4.38, 3.63], [2.53, 3.92, 9.63], [10.28, 1.95, 2.58]], "P": [[0.66, 2.28, 2.29], [3.25, 0.67, 7.76]], "Si": [[7.88, 9.52, 6.4], [3.74, 6.5, 6.58], [9.71, 4.31, 11.0], [5.39, 9.67, 10.7], [7.71, 10.77, 9.2], [9.24, 5.16, 2.81], [7.76, 10.76, 3.57], [3.8, 4.2, 10.63], [4.75, 9.27, 6.4], [8.13, 9.43, 0.77], [5.32, 8.91, 3.53], [2.32, 4.73, 2.36], [0.82, 0.41, 6.19], [3.48, 9.82, 1.53], [5.34, 6.83, 10.62], [6.47, 6.36, 2.52], [1.23, 4.72, 9.19], [0.49, 7.1, 2.96], [0.97, 6.21, 7.42], [4.62, 4.81, 4.31], [8.29, 6.9, 10.14], [7.99, 3.83, 7.21], [0.64, 9.34, 1.18], [9.22, 2.14, 9.25], [9.09, 6.84, 7.24], [1.65, 11.03, 3.4]]}}, "density": {"method": "The volume that VASP's r²SCAN+rVV10 gave after the learned potential's quench.", "known_error": "It was 4% from the measured density (root mean square) in 45 oxide glasses and dense films.", "g_per_cm3": 2.44}, "thermal_conductivity": {"method": "Calculated by the harmonic theory of Allen and Feldman, in r²SCAN+rVV10 without spin, by our plane-wave PAW DFT code. That relaxed the cell's atoms again at its volume, to 0.003 eV/Å, and found its force constants by perturbation theory, at 500 eV and Γ. They were interpolated to 4×4×4 wavevectors, with the long-ranged forces of the Born charges. A mode's diffusivity sums its couplings to the others by the heat flux, and we gave that sum's delta function a Gaussian's standard deviation of 1.5 meV, which is four spacings of the lower half of the modes. The modes have Bose–Einstein statistics, and the structure is frozen at every temperature. Anharmonicity, the long free paths of sound waves, any electrons' heat and a film's interfaces are left out.", "known_error": "It usually reads low, and it failed its check on films. For about 55 bulk oxide glasses at room temperature, it gave a median 0.8 of the measured value, and 0.65 to 1.1 for eight in ten. About a quarter of those were measured as diffusivities, which we multiplied by our own heat capacities. For 19 oxide and nitride films the median was 0.8 too, but that range was 0.5 to 1.6, and it predicted the changes between one laboratory's films no better than assuming none. In–Zn and In–Ga–Zn oxides read 0.45 to 0.75, and no oxide of Hf or Zr could be checked. Other temperatures are nearly unchecked, and the cold values can be much lower still, as Si₃N₄'s was at 100 K.", "at_300_k_w_per_m_k": 0.89, "along_x_y_and_z_at_300_k_w_per_m_k": [0.908, 0.868, 0.893], "by_temperature_w_per_m_k": {"100 K": 0.438, "150 K": 0.615, "200 K": 0.738, "250 K": 0.825, "300 K": 0.89, "400 K": 0.978, "500 K": 1.03, "600 K": 1.07}}, "dielectric_response": {"method": "Perturbation theory in r²SCAN+rVV10 by our DFT code, on a shifted 2×2×2 mesh, with the ions' part from the harmonic modes at Γ. One soft mode can dominate that part in a cell.", "known_error": "These weren't themselves checked against measurements. In 356 oxide cells both constants were a median 2% above those of a method in VASP, whose static constant erred by about 25% against measured oxides. That one was 1.6 to 1.8 times too high for five of nine films with much La or Zr, and only 0.4 to 0.6 of the four highest measured constants, those of Nb₂O₅, SrTa₂O₆, LaLuO₃ and a bismuth borate.", "electronic_dielectric_constant": 2.3, "static_dielectric_constant": 4.87, "mean_born_charges_e": {"Mg": 2.05, "O": -1.61, "P": 3.39, "Si": 3.16}}, "run_times": ["r²SCAN+rVV10 relaxation, perturbation theory with a field and Allen–Feldman sums in our DFT code (99 atoms): 390 s on 16 vCPUs (AMD EPYC)."]}